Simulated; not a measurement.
{"series": "Added Cl atoms in amorphous In₂O₃", "what_changes": "the site", "about": "These values are gathered from the members' own records, and the series may have further members that aren't given here. A pair of members is compared in the methods that have both. The methods disagree on it if two put it in opposite orders, each by more than any stated margin, and it's otherwise too close to tell if one is within that margin. Signs are counted likewise. A percentage is null where the mean size is within the margin. Agreement between methods doesn't show that they're right.", "quantities": [{"quantity": "the formation energy at charge −1, in eV", "methods_and_checks": ["Plane-wave PAW DFT in our DFT code, in periodic amorphous cells of about 72 metal atoms that a learned potential quenched and r²SCAN relaxed. r²SCAN found the structures, and the hybrids are single points there. DD-PBE0 has 1/ε∞ of exact exchange, and HISS is a double range-separated hybrid. Each site is an O that was chosen at random, apart from its cell's others. \"HSE06, relaxed\" is no single point, but has each structure converged again in HSE06. At each charge DFT relaxed starting structures about the site. Where a first round of those gave a form of the wanted sort, with an even number of electrons, a learned potential proposed more. The lowest form of that sort was taken, which needn't be the lowest in the cell. Where hops were searched, it then settled, step by step, into any lower minimum that it reaches with its charge kept, either over less than 0.2 eV or, if that minimum is no hop away, by a way no higher than its lowest hop. The film wasn't annealed about it. Only the ion Cl⁻ was searched, between the film's atoms or in the place of an O that it pushes out. The first starts lay within about 3.5 Å of the chosen O, and were followed wherever they relaxed to. A formation energy has the Fermi level at the same method's conduction edge, counts Cl from ½Cl₂ at rest, and has Kumagai and Oba's correction for a charge's images. A site that has no such form, as one that traps nothing, has no value. At 30 sites of ten such defects in three compositions, r²SCAN's search was repeated with up to twice the starts and other random shakes. Of their 55 forms, 51 kept their energy within 0.05 eV. The other four differed by 0.3 to 0.5 eV (20 to 35% of r²SCAN's mean gap), two each way, so a search can miss a lower form. In cells four times as large, relaxed again in r²SCAN at the lower cutoff and with no new search, 55 formation energies moved by 0.13 eV, and 39 levels by 0.12 (root mean squares; both about 9% of that gap). Those of charged added O, of two holes and of two trapped electrons moved by up to 0.5. At the same structures, 16 r²SCAN levels differed in VASP by 0.04 eV, and 47 formation energies by 0.08 (root mean squares; 3 and 6% of that gap). No energy or level of this defect in an amorphous film was compared with a measurement, so those and their trends with composition are unchecked. In crystals, the enthalpies of making ZnCl₂, GaCl₃ and InCl₃ from their metals' oxides and Cl₂, with O₂ given off, were compared with measured ones, at 298 K and with r²SCAN's harmonic modes. HSE06's were 0.06 eV off for each Cl (a root mean square; 25% of these small enthalpies), within our bar of 0.2 eV, r²SCAN's 28%, DD-PBE0's 24% and HISS's 9%. HSE06's changes between metals were off by 12% of the measured changes, within our bar of 50%. None has dispersion, which would lower these open crystals, so errors may cancel there. HSE06's gap of amorphous InGaZnO₄ is 21% under measured ones, and DD-PBE0's and HISS's are 8 to 9% over."], "members": [{"member": "cell 1, site 115", "note": "Its own metals are In3. Its defect led to a lower form of the cell.", "r²SCAN": -0.37, "HSE06": -0.05, "DD-PBE0": -0.35, "HISS": -0.52, "HSE06, relaxed": -0.08}, {"member": "cell 2, site 152", "note": "Its own metals are In2. A form of it settled lower while its hops were searched.", "r²SCAN": -1.32, "HSE06": -1.06, "DD-PBE0": -1.34, "HISS": -1.63, "HSE06, relaxed": -1.15}, {"member": "cell 3, site 153", "note": "Its own metals are In3.", "r²SCAN": -0.29, "HSE06": -0.07, "DD-PBE0": -0.36, "HISS": -0.61, "HSE06, relaxed": -0.11}, {"member": "cell 4, site 148", "note": "Its own metals are In2. A form of it settled lower while its hops were searched.", "r²SCAN": -0.21, "HSE06": -0.02, "DD-PBE0": -0.3, "HISS": -0.66, "HSE06, relaxed": -0.05}, {"member": "cell 5, site 174", "note": "Its own metals are In4.", "r²SCAN": -0.46, "HSE06": -0.33, "DD-PBE0": -0.61, "HISS": -1.0, "HSE06, relaxed": -0.34}, {"member": "cell 6, site 162", "note": "Its own metals are In5.", "r²SCAN": -0.17, "HSE06": -0.04, "DD-PBE0": -0.32, "HISS": -0.71, "HSE06, relaxed": -0.06}, {"member": "cell 7, site 129", "note": "Its own metals are In3. A form of it settled lower while its hops were searched.", "r²SCAN": -0.62, "HSE06": -0.26, "DD-PBE0": -0.57, "HISS": -0.68, "HSE06, relaxed": -0.33}], "agreement": {"margin": 0.05, "all methods": {"on_each_member's_sign": {"agree": 4, "disagree": 0, "too_close_to_tell": 3}, "on_each_pair's_order": {"agree": 12, "disagree": 5, "too_close_to_tell": 4}}, "HSE06 against r²SCAN": {"on_each_member's_sign": {"agree": 4, "disagree": 0, "too_close_to_tell": 3}, "on_each_pair's_order": {"agree": 14, "disagree": 1, "too_close_to_tell": 6}, "mean_difference": 0.23, "mean_absolute_difference_as_percent_of_the_mean_size": 46.8, "mean_absolute_difference_in_changes_between_members_as_percent_of_their_mean_size": 25.7}, "DD-PBE0 against r²SCAN": {"on_each_member's_sign": {"agree": 7, "disagree": 0}, "on_each_pair's_order": {"agree": 15, "disagree": 0, "too_close_to_tell": 6}, "mean_difference": -0.0586, "mean_absolute_difference_as_percent_of_the_mean_size": 16.0, "mean_absolute_difference_in_changes_between_members_as_percent_of_their_mean_size": 22.7}, "HISS against r²SCAN": {"on_each_member's_sign": {"agree": 7, "disagree": 0}, "on_each_pair's_order": {"agree": 12, "disagree": 5, "too_close_to_tell": 4}, "mean_difference": -0.339, "mean_absolute_difference_as_percent_of_the_mean_size": 68.9, "mean_absolute_difference_in_changes_between_members_as_percent_of_their_mean_size": 53.2}, "HSE06, relaxed against r²SCAN": {"on_each_member's_sign": {"agree": 6, "disagree": 0, "too_close_to_tell": 1}, "on_each_pair's_order": {"agree": 15, "disagree": 0, "too_close_to_tell": 6}, "mean_difference": 0.189, "mean_absolute_difference_as_percent_of_the_mean_size": 38.4, "mean_absolute_difference_in_changes_between_members_as_percent_of_their_mean_size": 20.3}}}, {"quantity": "the barrier of the lowest hop found at charge −1 (Cl moves to another place), in eV", "methods_and_checks": ["Plane-wave PAW DFT in our DFT code, in periodic amorphous cells of about 72 metal atoms that a learned potential quenched and r²SCAN relaxed. r²SCAN found the structures, and the hybrids are single points there. DD-PBE0 has 1/ε∞ of exact exchange, and HISS is a double range-separated hybrid. Each site is an O that was chosen at random, apart from its cell's others. \"HSE06, relaxed\" is no single point, but has each structure converged again in HSE06. At each charge DFT relaxed starting structures about the site. Where a first round of those gave a form of the wanted sort, with an even number of electrons, a learned potential proposed more. The lowest form of that sort was taken, which needn't be the lowest in the cell. Where hops were searched, it then settled, step by step, into any lower minimum that it reaches with its charge kept, either over less than 0.2 eV or, if that minimum is no hop away, by a way no higher than its lowest hop. The film wasn't annealed about it. Only the ion Cl⁻ was searched, between the film's atoms or in the place of an O that it pushes out. The first starts lay within about 3.5 Å of the chosen O, and were followed wherever they relaxed to. A hop moves the defect by over 1.5 Å, or changes which anions are bonded to each other. It keeps its charge all the way, and in r²SCAN has a barrier back of at least 0.15 eV. Ways on which the charge leaves for a band weren't aimed at, and don't count. A move of under 2.5 Å counts only if the ion both loses a metal and gains one. Changing places with an O was hardly searched. A hop may only cross the void that it's in, and leaving that can take several times as much, so the lowest doesn't show how mobile it is. A hop's barrier is r²SCAN's highest saddle over the start, with no zero-point energy or correction for images. Where it has several, those within 0.1 eV of that one were tested too, and some lower ones, as where its prefactor is large. Its rate adds the waiting time over any of them that lengthens the wait by a quarter or more in some method. An untested one may still be the slowest. A rate is along that one way, and counts no time in any minimum but the start. A hop's end may fall further. A single hop may be undone, so these aren't the activation energies of diffusion. A hop is a site's lowest of its sort in r²SCAN, even where the defect would sooner ionise. A site has no value where none of that sort was converged, and may have none where its search suggests a lower one, so those that have one needn't be typical. Nor has it one in a method in which the hop is shallow, with a filled level at its start or a counted saddle over the conduction edge or within 0.3 eV of it. Of a site's hops that end with the same sort of bonds among anions, only the lowest counts, and none does where a lower way was left unjoined. At 14 sites of seven such defects in two compositions, r²SCAN's search was repeated with about twice the starts and paths. Two, of F and Cl in an O's place, found lower starts and hadn't ended. Of the others' 14 lowest barriers, eight stayed within 0.05 eV, and six fell, by 3 to 23%, so a lower hop is often missed. Converged again in cells four times as large, in r²SCAN at the lower cutoff, 13 barriers moved by 0.06 eV (root mean square; 4% of their mean), and one of them by about 20%. Another, which moves 26 atoms, didn't converge there. At the same structures, 94 r²SCAN barriers, none of them O₂'s, differed in VASP by 0.05 eV (root mean square; 4% of their mean), and the oxide ion's by 9%. Against the RPA at the same structures, 131 barriers of F, Cl, N₂ and the oxide ion differed by 8% in r²SCAN, 4% in HSE06, 5% in DD-PBE0 and 14% in HISS (root mean squares, over their mean of 1.3 eV). These defects' prefactors weren't tested, and nor was the harmonic approximation. We know of no measured barrier or rate that is surely this defect's, so these values are unchecked."], "members": [{"member": "cell 1, site 115", "note": "Its own metals are In4. Its defect led to a lower form of the cell. It starts from a lower form than the first search's, into which it settled.", "r²SCAN": 1.54, "HSE06": 1.66, "DD-PBE0": 1.65, "HISS": 1.84, "HSE06, relaxed": 1.61}, {"member": "cell 2, site 152", "note": "Its own metals are In2.", "r²SCAN": 2.17, "HSE06": 1.9, "DD-PBE0": 1.91, "HISS": 1.69, "HSE06, relaxed": 1.93}, {"member": "cell 3, site 153", "note": "Its own metals are In3.", "r²SCAN": 1.0, "HSE06": 1.11, "DD-PBE0": 1.11, "HISS": 1.18, "HSE06, relaxed": 1.13}, {"member": "cell 4, site 148", "note": "Its own metals are In2. It starts from a lower form than the first search's, into which it settled.", "r²SCAN": 1.6, "HSE06": 1.6, "DD-PBE0": 1.61, "HISS": 1.66, "HSE06, relaxed": 1.58}, {"member": "cell 5, site 174", "note": "Its own metals are In4.", "r²SCAN": 1.47, "HSE06": 1.61, "DD-PBE0": 1.61, "HISS": 1.84, "HSE06, relaxed": 1.57}, {"member": "cell 6, site 162", "note": "Its own metals are In5.", "r²SCAN": 1.35, "HSE06": 1.47, "DD-PBE0": 1.47, "HISS": 1.67, "HSE06, relaxed": 1.44}, {"member": "cell 7, site 129", "note": "Its own metals are In3. It starts from a lower form than the first search's, into which it settled.", "r²SCAN": 2.35, "HSE06": 2.06, "DD-PBE0": 2.08, "HISS": 1.93, "HSE06, relaxed": 2.09}], "agreement": {"margin": 0.05, "all methods": {"on_each_member's_sign": {"agree": 7, "disagree": 0}, "on_each_pair's_order": {"agree": 13, "disagree": 4, "too_close_to_tell": 4}}, "HSE06 against r²SCAN": {"on_each_member's_sign": {"agree": 7, "disagree": 0}, "on_each_pair's_order": {"agree": 18, "disagree": 1, "too_close_to_tell": 2}, "mean_difference": -0.01, "mean_absolute_difference_as_percent_of_the_mean_size": 9.1, "mean_absolute_difference_in_changes_between_members_as_percent_of_their_mean_size": 37.6}, "DD-PBE0 against r²SCAN": {"on_each_member's_sign": {"agree": 7, "disagree": 0}, "on_each_pair's_order": {"agree": 18, "disagree": 0, "too_close_to_tell": 3}, "mean_difference": -0.00571, "mean_absolute_difference_as_percent_of_the_mean_size": 8.9, "mean_absolute_difference_in_changes_between_members_as_percent_of_their_mean_size": 35.9}, "HISS against r²SCAN": {"on_each_member's_sign": {"agree": 7, "disagree": 0}, "on_each_pair's_order": {"agree": 13, "disagree": 4, "too_close_to_tell": 4}, "mean_difference": 0.0471, "mean_absolute_difference_as_percent_of_the_mean_size": 18.6, "mean_absolute_difference_in_changes_between_members_as_percent_of_their_mean_size": 73.4}, "HSE06, relaxed against r²SCAN": {"on_each_member's_sign": {"agree": 7, "disagree": 0}, "on_each_pair's_order": {"agree": 18, "disagree": 0, "too_close_to_tell": 3}, "mean_difference": -0.0186, "mean_absolute_difference_as_percent_of_the_mean_size": 7.9, "mean_absolute_difference_in_changes_between_members_as_percent_of_their_mean_size": 33.7}}}]}